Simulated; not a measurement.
{"formula": "La4Ni3Sb8", "space_group": "P-4m2", "property": "relaxed structure and formation energy", "method": {"name": "r²SCAN+rVV10", "program": "dft"}, "notes": ["A learned potential took the relaxation's first steps, and DFT finished it. No distortion of lower symmetry was looked for, except any that an order of spins or orbitals brings, so the crystal may be unstable against one.", "The values with spin–orbit coupling rest on a further run, with no atom moved. All the others leave it out.", "The hull is built from a list of measured and predicted phases of these elements, in the same method. Most of those were relaxed by a learned potential and then loosely by DFT, which in a few left the potential's cell as it was.", "In our tests the cohesive energies of 22 transition metals missed by 0.4 eV per atom on average, and a compound carries its elements' errors in proportion.", "The states at the Fermi level are averaged over about 0.1 eV.", "A label such as La1 counts that element's sites, in the structure's order.", "The formation energy is relative to double hcp La, ferromagnetic fcc Ni and rhombohedral Sb.", "Our list of phases has no other structure of this formula, so none was compared."], "structure": {"cell": {"a": 4.397, "c": 19.94}, "sites": [["La", "2g", 0, 0.5, 0.1217], ["La", "2g", 0, 0.5, 0.617], ["Ni", "1a", 0, 0, 0], ["Ni", "1b", 0.5, 0.5, 0], ["Ni", "1c", 0.5, 0.5, 0.5], ["Sb", "2e", 0, 0, 0.2515], ["Sb", "2f", 0.5, 0.5, 0.2523], ["Sb", "2g", 0, 0.5, 0.4413], ["Sb", "2g", 0, 0.5, 0.9372]], "relaxed_in": "r²SCAN+rVV10", "before_relaxation": {"source": "a calculated one from the Alexandria database", "space_group": "P-4m2", "cell": {"a": 4.441, "c": 19.885}, "sites": [["La", "2g", 0, 0.5, 0.122], ["La", "2g", 0, 0.5, 0.6172], ["Ni", "1a", 0, 0, 0], ["Ni", "1b", 0.5, 0.5, 0], ["Ni", "1c", 0.5, 0.5, 0.5], ["Sb", "2e", 0, 0, 0.2518], ["Sb", "2f", 0.5, 0.5, 0.252], ["Sb", "2g", 0, 0.5, 0.4402], ["Sb", "2g", 0, 0.5, 0.9356]]}}, "values": {"formation_energy_eV_per_atom": -0.901, "energy_above_hull_meV_per_atom": 25, "cohesive_energy_eV_per_atom": 4.5, "band_gap_eV": 0.0, "states_at_fermi_level_per_eV_per_atom": 0.61, "unenhanced_sommerfeld_coefficient_mJ_per_K2_per_mol_of_atoms": 1.43, "density_g_per_cm3": 7.35, "volume_Å3_per_atom": 25.7, "magnetic_order": "none", "formation_energy_with_spin_orbit_eV_per_atom": -0.903, "band_gap_with_spin_orbit_eV": 0.0, "states_at_fermi_level_with_spin_orbit_per_eV_per_atom": 0.61, "dimensions_of_bonding": 3, "is_polar": false, "nearest_neighbours_Å": {"Ni–Sb": 2.49, "Sb–Sb": 3.11, "La–Ni": 3.21}, "neighbours": {"La1": "4 Ni at 3.27 Å and 8 Sb (4 at 3.32, 2 at 3.40 and 2 at 3.41 Å) [1 more Sb at 3.68 Å]", "La2": "2 Ni at 3.21 Å and 9 Sb at 3.32 to 3.50 Å", "Ni1 and Ni2": "4 Sb at 2.53 Å, 4 Ni at 3.11 Å and 4 La at 3.27 Å", "Ni3": "4 Sb at 2.49 Å and 4 La at 3.21 Å", "Sb1 and Sb2": "4 Sb at 3.11 Å and 4 La at 3.40 to 3.42 Å", "Sb3": "2 Ni at 2.49 Å (124° apart) and 5 La (4 at 3.32 and 1 at 3.50 Å)", "Sb4": "4 Ni at 2.53 Å and 4 La at 3.32 Å [1 more La at 3.68 Å]"}, "lowest_mixture_of_other_formulas": [{"formula": "LaSb", "space_group": "Fm-3m", "share_of_atoms": 0.4, "formation_energy_eV_per_atom": -1.52, "structure_is_from": "the Materials Project"}, {"formula": "NiSb", "space_group": "P6_3/mmc", "share_of_atoms": 0.4, "formation_energy_eV_per_atom": -0.273, "structure_is_from": "the Materials Project"}, {"formula": "LaSb2", "space_group": "Cmce", "share_of_atoms": 0.2, "formation_energy_eV_per_atom": -1.043, "structure_is_from": "the Materials Project"}], "energy_above_that_mixture_meV_per_atom": 25}, "notes_on_the_results": {"notes": ["The relaxed crystal is itself among the listed phases, one from Alexandria.", "No lower state came from starting with parallel or opposed spins."], "on_the_method": {"known_error": "On compounds with a large volume per atom in our tests, it missed measured formation enthalpies by 0.06 eV per atom and volumes by 1.7% on average. Its competing phases and elements may have used any of our builds. Put on one zero, their energies agreed within 0.13 meV per atom in nine of ten, but about one magnetic run in fifty ended in another state."}}, "run_times": {"relaxation_and_ground_state": ["The learned potential PET-OMat, first guess at the structure, which DFT may not use (15 atoms): 16 s on 4 vCPUs (Intel Xeon).", "r²SCAN+rVV10 single point, 4 runs (15 atoms): from 41 s (100 k-points, light settings) to 57 s (32 k-points, spin-polarised) on 4 vCPUs (Intel Xeon), summing to 3.1 min.", "r²SCAN+rVV10 single point, 9 runs: from 10 s (15 atoms, 98 k-points, spin-polarised, light settings) to 73 s (30 atoms, 64 k-points, spin-polarised, light settings) on 16 vCPUs, summing to 4.4 min.", "r²SCAN+rVV10 relaxation, 2 runs (15 atoms): 18 s (256 k-points, 4 steps) and 27 s (98 k-points, 5 steps) on 16 vCPUs.", "r²SCAN+rVV10 single point with band energies (15 atoms, 128 k-points, bands at 77 k-points): 26 s on 16 vCPUs (AMD EPYC).", "r²SCAN+rVV10 single point with density of states (15 atoms, 50 k-points, 400-point k-mesh for the density of states): 11 s on 16 vCPUs (AMD EPYC).", "r²SCAN+rVV10+SOC single point with density of states (15 atoms, 50 k-points, 400-point k-mesh for the density of states): 73 s on 16 vCPUs (Intel Xeon).", "Together these used 2.1 vCPU-hours."]}}